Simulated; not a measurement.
{"formula": "Ba4In2Te2Se5", "space_group": "P4/mbm", "property": "lattice thermal conductivity", "of": {"temperature_K": 600}, "method": {"name": "the phonons' Boltzmann equation with three-phonon, four-phonon and isotope scattering, and wave-like tunnelling between branches, on forces from r²SCAN+rVV10", "program": "The DFT code, phono3py 4.13 and FourPhonon 1.3, with our own scripts for the force constants", "known_error": "In our test of r²SCAN near 300 K on 7 crystals with such strongly damped phonons, it was typically a factor of 1.4 from the measured value, and mostly too low."}, "notes": ["The crystal is taken as perfectly ordered, and any mixing of its elements on one kind of site, as in a solid solution, would usually lower the conductivity, and greatly if their masses differ widely.", "The conductivity is a mean over directions, for the perfect lattice as it is at 0 K, whether or not that survives to this temperature.", "The force constants were fitted to the forces in 54 randomly displaced supercells, with Born charges found by perturbation theory with r²SCAN.", "The strongest bonds set the cubic forces' share, which says little of a loosely held atom.", "The carriers' medians are weighted by the heat that each mode carries, and that of the free path needn't be the product of the other two. These medians follow whichever modes still carry the heat, so more scattering can raise them.", "Branches are counted from the lowest at each wavevector.", "The phonons' mesh has 245 wavevectors, and a listed mode's share of the heat is that of all its equivalent wavevectors together. The modes nearest Γ also stand for the longer waves that the mesh misses, so their shares, and those of the lowest frequencies, depend on the mesh. The four-phonon rates are sampled at random, so the lifetime and share of a mode that is scattered mostly that way can be far off.", "Tunnelling between branches is in the conductivity, and is left out of the shares of the heat and of the medians.", "The grains' walls are taken to scatter every phonon. The values by axis within one grain have the bulk crystal's tunnelling.", "An element's sites are numbered in the order in which the structure lists them.", "Wavevectors q are in the reciprocal axes of the conventional cell.", "The values leave out spin–orbit coupling.", "The remaining notes are on the crystal's structure and ground state.", "The gap in r²SCAN+rVV10 is typically 20 to 30% too narrow, by our tests.", "With spin–orbit coupling a gap in r²SCAN+rVV10 is usually too narrow, so it needn't be nearer the real one than the gap without."], "caution": "Some of these results are doubtful; see the notes after them.", "values": {"conductivity_W_per_m_K": 0.55, "conductivity_by_axis_W_per_m_K": {"a": 0.55, "b": 0.55, "c": 0.55}, "isotopically_pure_conductivity_W_per_m_K": 0.55, "conductivity_in_100_nm_grains_W_per_m_K": 0.49, "conductivity_by_axis_within_one_100_nm_grain_W_per_m_K": {"a": 0.49, "b": 0.49, "c": 0.48}, "frequency_below_which_heat_is_carried_in_100_nm_grains_cm-1": {"50%": 31, "90%": 75}, "percent_of_heat_by_the_lowest_three_branches_in_100_nm_grains": 67, "lattice_thermal_diffusivity_mm2_per_s": 0.43, "isochoric_heat_capacity_MJ_per_m3_K": 1.27, "heat_carriers": {"median_free_path_nm": 9.5, "median_speed_km_per_s": 1.7, "median_lifetime_ps": 5.6, "percent_of_heat_capacity_that_carries_half_the_heat": 0.86}, "frequency_below_which_heat_is_carried_cm-1": {"50%": 29, "90%": 71}, "percent_of_heat_by_frequency_cm-1": {"0 to 20": 24, "20 to 30": 31, "30 to 40": 19, "40 to 50": 9, "50 to 60": 5, "60 to 70": 3, "70 to 80": 3, "80 to 90": 2, "90 to 100": 2, "over 100": 3}, "percent_of_heat_by_branch": {"1": 19, "2": 27, "3": 26, "4": 4, "5": 4, "6": 1, "7 to 78": 20}, "modes_that_carry_the_most_heat": [{"branch": 3, "at": "q = (0, 0, 1/5)", "equivalent_wavevectors": 2, "frequency_cm-1": 21, "speed_km_per_s": 3.4, "lifetime_ps": 20, "percent_of_heat": 4.6}, {"branch": 3, "at": "q = (1/7, 0, 1/5)", "equivalent_wavevectors": 8, "frequency_cm-1": 25, "speed_km_per_s": 2.9, "lifetime_ps": 8.4, "percent_of_heat": 4.5}, {"branch": 3, "at": "q = (1/7, 0, 0)", "equivalent_wavevectors": 4, "frequency_cm-1": 17, "speed_km_per_s": 3.0, "lifetime_ps": 13, "percent_of_heat": 4.1}, {"branch": 2, "at": "q = (1/7, 0, 0)", "equivalent_wavevectors": 4, "frequency_cm-1": 11, "speed_km_per_s": 1.9, "lifetime_ps": 27, "percent_of_heat": 3.7}, {"branch": 2, "at": "q = (1/7, 0, 1/5)", "equivalent_wavevectors": 8, "frequency_cm-1": 15, "speed_km_per_s": 1.8, "lifetime_ps": 17, "percent_of_heat": 3.6}, {"branch": 2, "at": "q = (1/7, 1/7, 1/5)", "equivalent_wavevectors": 8, "frequency_cm-1": 19, "speed_km_per_s": 1.9, "lifetime_ps": 16, "percent_of_heat": 3.1}, {"branch": 3, "at": "q = (1/7, 1/7, 0)", "equivalent_wavevectors": 4, "frequency_cm-1": 25, "speed_km_per_s": 3.0, "lifetime_ps": 11, "percent_of_heat": 3.1}, {"branch": 3, "at": "q = (1/7, 1/7, 1/5)", "equivalent_wavevectors": 8, "frequency_cm-1": 30, "speed_km_per_s": 2.7, "lifetime_ps": 6.3, "percent_of_heat": 2.6}], "heat_capacity_weighted_anharmonic_linewidth_percent_of_frequency": 4.8, "that_linewidth_without_four_phonon_scattering_percent": 2.7, "cubic_forces_at_classical_thermal_displacements_percent_of_harmonic": 29, "four_phonon_percent_of_heat_carrying_phonons_scattering": 15, "tunnelling_percent_of_conductivity": 27}, "structure": {"cell": {"a": 8.605, "c": 11.338}, "sites": [["Ba", "4e", 0, 0, 0.2867], ["Ba", "4g", 0.155, 0.655, 0], ["In", "4f", 0, 0.5, 0.345], ["Te", "4h", 0.1815, 0.6815, 0.5], ["Se", "2a", 0, 0, 0], ["Se", "8k", 0.3408, 0.8408, 0.1977]], "relaxed_in": "r²SCAN+rVV10", "starting_structure": "a calculated one from the Materials Project"}, "ground_state": {"method": "r²SCAN+rVV10", "program": "dft", "energy_above_hull_meV_per_atom": 0, "magnetic_order": "none"}, "notes_on_the_results": {"notes": ["The conductivity would be 16% higher without four-phonon scattering, and unchanged in the relaxation-time approximation.", "Our own correction for the longest sound waves, which phono3py's mesh samples poorly, gives 11% of the conductivity.", "Tunnelling isn't calculated again for the mean values without four-phonon scattering, with one isotope of each element and in grains, but is held at 0.15 W/(m K).", "By the fitted force constants, the lowest optical mode at Γ is 44 cm⁻¹, moving the atoms mostly perpendicular to c, with 51% of its kinetic energy on Ba (45% on Ba1), 27% on Se (27% on Se2) and 18% on In; and the lowest mode of the waves that double the cell, at Z, is 19 cm⁻¹, moving the atoms mostly perpendicular to c, with 52% of its kinetic energy on Ba (26% on Ba2 and 26% on Ba1), 34% on Se (26% on Se2) and 12% on In. Under 40 cm⁻¹ the fit can be off by tens of cm⁻¹, and can hide a weak instability.", "At 600 K its phonons are strongly damped. Heat then also shifts their frequencies, which is left out, and can change the value by a third or more.", "A separate calculation of its harmonic spectrum, by frozen waves, found no imaginary mode at its own wavevectors.", "The remaining notes are on the crystal's structure and ground state.", "The ground state's band edges weren't searched for again with spin–orbit coupling, so its gap with that may be too wide."]}, "run_times": {"this_property": ["Drawing of randomly displaced supercells: 3 s on 4 vCPUs (Intel Xeon).", "r²SCAN+rVV10 single point, 16 runs: from 3 s (78 atoms, 4 k-points) to 4 s (130 atoms, 4 k-points) on one H100 GPU, summing to 59 s.", "r²SCAN+rVV10 single point, 28 runs: from 19 s (104 atoms, 2 k-points) to 3.6 min (78 atoms, 2×2×2 k-mesh) on 16 vCPUs, summing to 24 min.", "r²SCAN+rVV10 single point, 14 runs: from 51 s (78 atoms, 4 k-points) to 5.2 min (104 atoms, 4 k-points) on 4 vCPUs, summing to 24 min.", "r²SCAN DFPT permittivity and Born charges with their ground state (26 atoms, 36 k-points, further k-points of its own for the field's response): 73 s on 16 vCPUs (Intel Xeon).", "phono3py and FourPhonon, phonon Boltzmann transport with three-phonon scattering and randomly sampled four-phonon processes, after a fit of force constants to given forces (26 atoms, 245 three-phonon q-points): 3.8 min on 16 vCPUs (AMD EPYC).", "Together these used 9.4 vCPU-hours and 59 s of an H100."]}}